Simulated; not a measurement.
{"formula": "SrIrIn2", "space_group": "Cmcm", "property": "electric field gradients and quadrupole couplings", "method": {"name": "r²SCAN", "program": "dft", "known_error": "These runs use's own PAW data, which differ from the ground state's."}, "notes": ["The gradients are for atoms at rest. Vzz is the tensor's principal value of largest size. A coupling is the size of eQVzz/h, for the isotope's tabulated quadrupole moment Q (Stone, IAEA, INDC(NDS)-0833, 2021).", "Spin–orbit coupling is left out, which can move the gradients at and beside Ir and In. In our tests it moved some heavy elements' by next to nothing, and Bi's in Bi₂Se₃ by over half."], "caution": "Some of these results are doubtful; see the notes after them.", "structure": {"cell": {"a": 4.395, "b": 11.094, "c": 7.965}, "sites": [["Sr", "4c", 0, 0.0594, 0.25], ["Ir", "4c", 0, 0.7813, 0.25], ["In", "8f", 0, 0.3429, 0.054]], "relaxed_in": "r²SCAN", "starting_structure": "a calculated one from the Materials Project"}, "values": {"sites": {"Sr": {"Vzz_1e21_V_per_m2": -6.93, "asymmetry": 0.91, "isotope": "87Sr", "quadrupole_coupling_size_MHz": 51.1, "highest_NQR_line_MHz": 7.91}, "Ir": {"Vzz_1e21_V_per_m2": 13.8, "asymmetry": 0.38, "Vzz_axis": "along b (towards a neighbouring Sr)", "isotope": "191Ir", "quadrupole_coupling_size_MHz": 273, "highest_NQR_line_MHz": 140}, "In": {"Vzz_1e21_V_per_m2": 10.7, "asymmetry": 0.21, "isotope": "115In", "quadrupole_coupling_size_MHz": 199, "highest_NQR_line_MHz": 33.0}}}, "ground_state": {"method": "r²SCAN", "program": "dft", "energy_above_hull_meV_per_atom": 0, "magnetic_order": "none"}, "notes_on_the_results": {"notes": ["By Löwdin's projections in the DFT code, Ir's d orbitals hold 8.28 electrons, and dxy + dx²−y² − (dxz + dyz)/2 − dz² is −0.11, with z along the axis of Vzz. These counts move charge from anions to cations, so they compare only between sites with like neighbours, and to about 0.03 electron. A positive imbalance makes Vzz more positive, but uneven p orbitals, which aren't counted, often outweigh it.", "The gradient at Ir is less sure than the known error says.", "At Sr and In, a coarser mesh of k-points may change the gradient by up to a quarter, or by 0.04 × 10²¹ V/m² where it is small.", "Where the asymmetry is near 1, Vzz's sign and axis say little."]}, "run_times": {"this_property": ["r²SCAN single point with electric field gradients (8 atoms, 2,160 k-points): 91 s on 4 vCPUs (Intel Xeon).", "r²SCAN single point with electric field gradients on a coarser k-mesh as a check (8 atoms, 960 k-points): 82 s on 4 vCPUs (Intel Xeon).", "r²SCAN single point (8 atoms, 480 k-points): 18 s on 4 vCPUs (AMD EPYC).", "Together these used 13 vCPU-minutes."]}}